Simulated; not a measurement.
{"formula": "Ba2Ag3In6", "space_group": "P-62m", "property": "electric field gradients and quadrupole couplings", "method": {"name": "r²SCAN", "program": "dft", "known_error": "In our tests on 74 crystals, 83 quadrupole couplings of various elements lay typically 10% from the measured ones, and within 25% four times in five, though small ones can be far off."}, "notes": ["The gradients are for atoms at rest. Vzz is the tensor's principal value of largest size. A coupling is the size of eQVzz/h, for the isotope's tabulated quadrupole moment Q (Stone, IAEA, INDC(NDS)-0833, 2021). A site's number counts its element's sites in the structure's order.", "Spin–orbit coupling is left out, which can move the gradients at and beside In. In our tests it moved some heavy elements' by next to nothing, and Bi's in Bi₂Se₃ by over half."], "caution": "Some of these results are doubtful; see the notes after them.", "values": {"sites": {"Ba": {"Vzz_1e21_V_per_m2": -0.77, "asymmetry": 0.0, "isotope": "137Ba", "quadrupole_coupling_size_MHz": 4.39, "highest_NQR_line_MHz": 2.19}, "Ag": {"Vzz_1e21_V_per_m2": -2.51, "asymmetry": 0.47}, "In1": {"Vzz_1e21_V_per_m2": -6.36, "asymmetry": 0.41, "Vzz_axis": "at right angles to c", "isotope": "115In", "quadrupole_coupling_size_MHz": 119, "highest_NQR_line_MHz": 19.5}, "In2": {"Vzz_1e21_V_per_m2": 12.5, "asymmetry": 0.61, "Vzz_axis": "along c", "isotope": "115In", "quadrupole_coupling_size_MHz": 233, "highest_NQR_line_MHz": 37.6}}}, "structure": {"cell": {"a": 8.724, "c": 4.643}, "sites": [["Ba", "2c", "1/3", "2/3", 0], ["Ag", "3g", 0.3686, 0, 0.5], ["In", "3f", 0.1955, 0, 0], ["In", "3g", 0.6952, 0, 0.5]], "relaxed_in": "r²SCAN", "starting_structure": "a calculated one from the Alexandria database"}, "ground_state": {"method": "r²SCAN", "program": "dft", "energy_above_hull_meV_per_atom": 60, "magnetic_order": "none"}, "notes_on_the_results": {"notes": ["By Löwdin's projections, In1's p orbital along the axis of Vzz holds 0.79 electrons, and the two across it 0.70 each on average; In2's p orbital along the axis of Vzz holds 0.54 electrons, and the two across it 0.78 each on average. These counts move charge from anions to cations, so they compare only between sites with like neighbours, and to about 0.03 electron. In our tests such counts followed large changes of a gradient, but not always those of about 10%.", "At Ba and Ag, a coarser mesh of k-points may change the gradient by up to a quarter, or by 0.04 × 10²¹ V/m² where it is small."]}, "run_times": {"this_property": ["r²SCAN single point with electric field gradients (11 atoms, 896 k-points): 22 s on 16 vCPUs (AMD EPYC).", "r²SCAN single point with electric field gradients (11 atoms, 396 k-points): 44 s on 4 vCPUs (AMD EPYC).", "r²SCAN single point (11 atoms, 396 k-points): 58 s on 4 vCPUs (AMD EPYC).", "Together these used 13 vCPU-minutes."]}}